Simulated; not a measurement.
{"formula": "K4V2O7", "space_group": "C2/m", "property": "large polarons", "method": {"name": "r²SCAN, by Fröhlich's model and Feynman's solution of it, from the band masses, the Born charges and the vibrations at Γ", "program": "dft", "known_error": "In our tests on six simple semiconductors and halides, the electrons' coupling lay within 20% of the value that follows from measurements in five (listed by Devreese, arXiv:cond-mat/0004497) and was half of it in CuCl (whose measured phonon we took from memory), and holes, edges of d or f bands and compounds of Pb, Bi or Po weren't tested."}, "notes": ["Masses are in electron masses, at the polar phonons' energy from each band edge, and α is the Fröhlich coupling. The model leaves out short-range forces, which can trap a carrier whatever its α.", "Here k is in the reciprocal vectors of the cell that is given.", "The remaining notes are on the crystal's structure and ground state.", "In a chromate or an alkali metal's vanadate, the gap in r²SCAN can be too wide, as four were by 15 to 23% in our tests."], "caution": "Some of these results are doubtful; see the notes after them.", "values": {"electron_frohlich_coupling": null, "electron_polaron_binding_meV": null, "electron_polaron_mass_m_e": null, "hole_frohlich_coupling": null, "hole_polaron_binding_meV": null, "hole_polaron_mass_m_e": null, "mean_longitudinal_polar_phonon_meV": null}, "structure": {"cell": {"a": 10.324, "b": 6.2, "c": 7.211, "beta": 102.11}, "sites": [["K", "2a", 0, 0, 0], ["K", "2c", 0, 0, 0.5], ["K", "4i", 0.3236, 0, 0.3011], ["V", "4i", 0.3624, 0, 0.7975], ["O", "2b", 0, 0.5, 0], ["O", "4i", 0.2139, 0, 0.8587], ["O", "8j", 0.1198, 0.2781, 0.3289]], "relaxed_in": "r²SCAN", "starting_structure": "a calculated one from the Materials Project"}, "ground_state": {"method": "r²SCAN", "program": "dft", "energy_above_hull_meV_per_atom": 0, "magnetic_order": "none"}, "notes_on_the_results": {"notes": ["A vibration at Γ is imaginary, at 38i cm⁻¹, so the crystal would distort. That vibration's kinetic energy is 92% O.", "ε∞ is 2.78. What follows is for the undistorted crystal, and leaves out any vibration that stays imaginary with the long wave's own field. By the others, 1/ε∞ − 1/ε₀, as a mean over directions, is 0.273. The longitudinal polar modes that screen most lie between 7 and 117 meV. One mean stands for them only roughly. Of all this, only ε∞ counts as a value.", "Electrons, at the zone-boundary point k = (1, 0, 0): the conductivity mass is 3.2, and α uses ⟨√m⟩² = 3.4. Summed over the polar modes, α is 12.86, and with a mean phonon of 27 meV the length √(ħ/2mω) is 6.5 Å. The polaron is bound by 552 meV, and its mass is 1600. The polaron's binding and mass are unsure, since so strongly coupled a carrier may well trap itself and hop, which a large polaron's model doesn't describe. None of these numbers for the electrons counts as a value, since the crystal would distort, and since in r²SCAN another valley at Γ, or a flat stretch of the band, lies within 0.05 eV of their edge, and the model leaves that out.", "Holes, at Γ: the conductivity mass is 3.8, and α uses ⟨√m⟩² = 3.9. Summed over the polar modes, α is 13.78, and with a mean phonon of 27 meV the length √(ħ/2mω) is 6.0 Å. The polaron is bound by 623 meV, and its mass is 3200. With the band's anisotropy, the coupling is taken to add to the polaron's mass as α = 15.23 would in a round band. The polaron's binding and mass are unsure, since so strongly coupled a carrier may well trap itself and hop, which a large polaron's model doesn't describe. None of these numbers for the holes counts as a value, since the crystal would distort."]}, "run_times": {"this_property": ["r²SCAN DFPT Γ-point phonons, permittivity and Born charges with their ground state (13 atoms, 48 k-points, further k-points of its own for the field's response): 21 s on 16 vCPUs (AMD EPYC).", "r²SCAN single point with band energies, 2 runs (13 atoms, 48 k-points, bands at 105 k-points): 8 to 9 s each on 16 vCPUs (AMD EPYC).", "r²SCAN single point with band energies, 3 runs (13 atoms, 48 k-points): from 8 s (bands at 20 k-points) to 12 s (bands at 8 k-points) on 4 vCPUs (AMD EPYC), summing to 31 s.", "Together these used 12 vCPU-minutes."]}}